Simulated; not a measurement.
{"formula": "Th2N2S", "space_group": "P-3m1", "property": "large polarons", "method": {"name": "r²SCAN, by Fröhlich's model and Feynman's solution of it, from the band masses, the Born charges and the vibrations at Γ", "program": "dft", "known_error": "In our tests on six simple semiconductors and halides, the electrons' coupling lay within 20% of the value that follows from measurements in five (listed by Devreese, arXiv:cond-mat/0004497) and was half of it in CuCl (whose measured phonon we took from memory), and holes, edges of d or f bands and compounds of Pb, Bi or Po weren't tested."}, "notes": ["Spin–orbit coupling is left out. Where an edge is made of the levels of Th, other than s levels, it can change that carrier's mass severalfold, and the other values change with the mass.", "Masses are in electron masses, at the polar phonons' energy from each band edge, and α is the Fröhlich coupling. The model leaves out short-range forces, which can trap a carrier whatever its α.", "The remaining notes are on the crystal's structure and ground state.", "The gap in r²SCAN is typically 20 to 30% too narrow, by our tests."], "values": {"electron_frohlich_coupling": 1.23, "electron_polaron_binding_meV": 75, "electron_polaron_mass_m_e": 0.92, "hole_frohlich_coupling": 1.59, "hole_polaron_binding_meV": 97, "hole_polaron_mass_m_e": 1.5, "mean_longitudinal_polar_phonon_meV": 61}, "structure": {"cell": {"a": 4.017, "c": 6.953}, "sites": [["Th", "2d", "1/3", "2/3", 0.2887], ["N", "2d", "1/3", "2/3", 0.6304], ["S", "1a", 0, 0, 0]], "relaxed_in": "r²SCAN", "starting_structure": "a calculated one from the Materials Project"}, "ground_state": {"method": "r²SCAN", "program": "dft", "energy_above_hull_meV_per_atom": 0, "magnetic_order": "none"}, "notes_on_the_results": {"notes": ["ε∞ is 7.06 and ε₀ is 21.8, and 1/ε∞ − 1/ε₀, as a mean over directions, is 0.0958. The longitudinal polar modes that screen most lie between 32 and 75 meV.", "Electrons, at Γ: the conductivity mass is 0.74, and α uses ⟨√m⟩² = 0.71. Summed over the polar modes, α is 1.23, and with a mean phonon of 61 meV the length √(ħ/2mω) is 9.4 Å. The polaron is bound by 75.4 meV, and its mass is 0.92.", "Holes, at K: the conductivity mass is 0.98, and α uses ⟨√m⟩² = 1.2. Summed over the polar modes, α is 1.59, and with a mean phonon of 60 meV the length √(ħ/2mω) is 7.4 Å. The polaron is bound by 96.8 meV, and its mass is 1.5. With the band's anisotropy, the coupling adds to the polaron's mass, to first order, as α = 2.12 would in a round band. By direction and band, the masses run from about 0.59 to 16 or more, so one mass stands for them only roughly. The band is no ellipsoid, and by a rough estimate its warping could change the polaron's mass by a tenth to a fifth.", "Each band within 0.12 eV of an edge is calculated out to 0.4 Å⁻¹ from it, and interpolated smoothly between the calculated directions. The conductivity mass is from the carriers' mean squared speed in those bands, by Boltzmann's weights. Their kT is set to two fifths of the phonons' energy, so that a parabolic band's current would be carried at that energy.", "For the coupling and the range of masses, a band is taken as a parabola in each direction, which understates α and the polaron's mass where it flattens further out. Where it doesn't reach the phonons' energy, the parabola is fitted where it comes nearest to that, and is rough. In the coupling, a split-off band counts by its Boltzmann factor at 300 K, or is left out if it's over 0.04 eV away and flat in some direction. A polaron's mass is the conductivity mass times the factor that Feynman's whole solution gives for the ellipsoid that best fits its band."]}, "run_times": {"this_property": ["r²SCAN DFPT Γ-point phonons, permittivity and Born charges with their ground state (5 atoms, 196 k-points, further k-points of its own for the field's response): 10 s on 16 vCPUs (AMD EPYC).", "r²SCAN single point with band energies, 2 runs (5 atoms, 144 k-points): 9 s (bands at 70 k-points) and 11 s (bands at 56 k-points) on 4 vCPUs (Intel Xeon).", "Together these used 4.0 vCPU-minutes."]}}